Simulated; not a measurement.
{"material": "Pm-3m LaPb₃(110) on P6/mmm SrAg₅(0001)", "family": "joints between two conductors", "design": {"substrate": "SrAg5", "film": "LaPb3", "fit": 1}, "method": "One abrupt interface between two stoichiometric slabs in vacuum, at 0 K, with the film strained to the substrate. Each crystal was relaxed beforehand in r²SCAN+rVV10 in VASP. The learned potential PET-MAD ranked its faces and endings, and with D3 chose the arrangement, and but for a ferromagnet set the film's thinning and inner displacements and each slab's far face, which DFT holds as they are. r²SCAN+rVV10 in our DFT code (PAW, 480 eV, dipole correction) relaxed up to 6 Å on each side of the interface, and the same atoms of each slab alone, for up to three pairs of endings. The values are those of the pair with the highest work of separation less what its two cuts cost in the potential.", "check_against_measurements": {"summary": "The works were compared with published values for 30 pairs. The 6 pairs of solid elements, whose values rest on estimated surface energies, were 0.27 J/m² off (root mean square), but the 24 of a metal on a carbide, nitride or boride, mostly measured as liquid drops and then raised by 28% (the median by which the solid metals' calculated surface energies exceed their liquids' measured surface tensions), were 1.3 J/m² too high on average, and their differences hardly beat predicting none (1.15 against 1.26 J/m²). The work functions of 41 faces, nearly all of elements, were 0.31 eV off, and 0.11 eV too low on average. Works between other compounds, and the distance, are unchecked. About a fifth of the library was added after this comparison: most of its magnets, ordered alloys and semimetals, every crystal of over 24 atoms, and those with Pr, Nd or a noble gas.", "properties": {"work of separation": {"bar": "missed, with an error in a change of 1.18 J/m², against a bar of 0.45 and 1.44 for predicting no change", "least_change_taken_as_resolved": "1.45 J/m²"}, "contact potential": {"bar": "missed, with an error in a change of 0.41 eV, against a bar of 0.30 and 0.82 for predicting no change", "least_change_taken_as_resolved": "0.45 eV"}}}, "known_limit": "Where a line on other endings gives only their values, their warnings weren't printed. Such an ending may have a field, charge in its bands, next to no gap or rearranged atoms, as about half of those in a test of junctions did.", "warnings": ["Nothing tests whether the two crystals would react, or whether this interface could be grown. Other faces, endings or oxygen contents can give very different values."], "caution": "Some of these results are doubtful; see the notes after them.", "substrate": {"formula": "SrAg5", "space_group": "P6/mmm", "lattice_lengths_A": [5.697, 5.697, 4.548], "face": "(0001)", "cells_in_the_ending": 1, "outer_planes_before_relaxing": "Ag₃, SrAg₂ at 2.3 Å", "bare_work_function_eV": 4.18}, "film": {"formula": "LaPb3", "space_group": "Pm-3m", "lattice_lengths_A": [4.921, 4.921, 4.921], "face": "(110)", "cells_in_the_ending": 1, "outer_planes_before_relaxing": "Pb, LaPb at 1.7 Å", "bare_work_function_eV": 3.78}, "fit": "4 cells of LaPb₃(110) on 5 of SrAg₅(0001), with [001] along [1-100], in 140.5 Å² and 154 atoms; the film is strained by +2.3% and +0.3% in the plane and −0.7% along its normal", "values": {"work_of_separation_J_per_m2": 1.53, "shortest_distance_across_A": 2.84, "contact_potential_eV": -0.4}, "standard_errors": {"work_of_separation_J_per_m2": 0.03, "contact_potential_eV": 0.25, "shortest_distance_across_A": 0.07}, "definitions": {"work_of_separation_J_per_m2": "The energy to part the interface into two relaxed slabs, with the film still strained.", "shortest_distance_across_A": "The shortest distance between an atom of the substrate and one of the film.", "contact_potential_eV": "The film's work function less the substrate's, on the bare faces that join.", "standard_errors": "Rough allowances for tied endings, a field in a slab or charge in r²SCAN's bands. They aren't statistical, and leave out the method's own error."}, "search": ["the learned potential PET-MAD, with D3's dispersion, relaxed 48 placings of 6 pairs of endings, and has a work of separation of 1.57 J/m² for this one", "SrAg₅ ends, before relaxing and in one cell of its face, in Ag₃, SrAg₂ at 2.3 Å", "LaPb₃ ends, before relaxing and in one cell of its face, in Pb, LaPb at 1.7 Å"], "other_endings": ["in the same DFT with LaPb₃ ending in LaPb, Pb₂ at 1.7 Å, which ranks 0.03 J/m² behind: contact potential −0.90 eV and work of separation 1.48 J/m²", "in the same DFT with LaPb₃ ending in Pb₂, LaPb at 1.7 Å, which ranks 0.07 J/m² behind: contact potential −0.22 eV and work of separation 1.43 J/m²", "another pair of endings ties with the first, in this ranking or in the potential's alone, so its values could have come first"], "bonding": "shortest distance across 2.84 Å (Pb–Ag, the film's atom first); contacts within 1.17 times their covalent radii and 0.7 Å of both atoms' shortest: Pb–Ag 22.8 per nm² at 2.84–3.39 Å, La–Ag 4.3 per nm² at 3.08–3.37 Å, Pb–Sr 2.8 per nm² at 3.46–3.55 Å", "structure": {"cell_A": [[0.0, 9.867, 0.0], [-14.242, -4.934, 0.0], [0.0, 0.0, 40.32]], "symbols": "Sr Ag Ag Ag Ag Ag Sr Ag Ag Ag Ag Ag Sr Ag Ag Ag Ag Ag Sr Ag Ag Ag Ag Ag Sr Ag Ag Ag Ag Ag Sr Ag Ag Ag Ag Ag Sr Ag Ag Ag Ag Ag Sr Ag Ag Ag Ag Ag Sr Ag Ag Ag Ag Ag Sr Ag Ag Ag Ag Ag Sr Ag Ag Ag Ag Ag Sr Ag Ag Ag Ag Ag Sr Ag Ag Ag Ag Ag Sr Ag Ag Ag Ag Ag Sr Ag Ag Ag Ag Ag Pb La Pb Pb Pb La Pb Pb Pb La Pb Pb Pb La Pb Pb Pb La Pb Pb Pb La Pb Pb Pb La Pb Pb Pb La Pb Pb Pb La Pb Pb Pb La Pb Pb Pb La Pb Pb Pb La Pb Pb Pb La Pb Pb Pb La Pb Pb Pb La Pb Pb Pb La Pb Pb", "substrate_atoms": 90, "positions_from_the_learned_potential_A": [[-11.39, 0.0, 7.43], [-11.4, 3.29, 7.19], [-8.55, 1.65, 7.19], [-12.82, 2.47, 9.5], [-11.4, 4.93, 9.5], [-9.97, 2.47, 9.5], [-11.39, -0.0, 11.78], [-11.39, 3.29, 11.78], [-8.55, 1.64, 11.78], [-12.83, 2.48, 14.07], [-11.39, 4.93, 14.06], [-9.97, 2.48, 14.04], [-11.45, 0.0, 16.26], [-11.36, 3.28, 16.34], [-8.65, 1.54, 16.33], [-12.82, 2.53, 18.63], [-11.33, 4.93, 18.67], [-9.92, 2.43, 18.65], [-5.7, 0.0, 7.43], [-5.7, 3.29, 7.19], [-2.85, 1.65, 7.19], [-7.12, 2.47, 9.5], [-5.7, 4.93, 9.5], [-4.27, 2.47, 9.5], [-5.7, -0.0, 11.78], [-5.7, 3.29, 11.78], [-2.85, 1.64, 11.78], [-7.12, 2.46, 14.11], [-5.69, 4.94, 14.02], [-4.27, 2.45, 14.05], [-5.74, -0.0, 16.47], [-5.59, 3.39, 16.32], [-2.89, 1.59, 16.36], [-7.14, 2.5, 18.4], [-5.66, 4.93, 18.83], [-4.36, 2.44, 18.61], [-8.54, 4.94, 7.43], [-8.55, -1.64, 7.19], [-5.7, 6.59, 7.19], [-9.97, -2.47, 9.5], [-8.55, -0.0, 9.5], [-7.12, -2.47, 9.5], [-8.55, 4.93, 11.78], [-8.55, -1.64, 11.78], [-5.7, 6.58, 11.78], [-9.97, -2.47, 14.04], [-8.54, -0.0, 14.02], [-7.11, -2.46, 14.11], [-8.53, 4.94, 16.24], [-8.66, -1.54, 16.33], [-5.58, 6.48, 16.32], [-9.92, -2.44, 18.65], [-8.44, 0.0, 18.86], [-7.13, 7.38, 18.4], [-14.24, -4.93, 7.43], [-0.0, 3.29, 7.19], [-11.39, -3.28, 7.19], [-1.42, 2.47, 9.5], [-0.0, 4.93, 9.5], [-12.82, -2.47, 9.5], [0.0, 0.0, 11.78], [-0.0, 3.29, 11.78], [-11.39, -3.29, 11.78], [-1.43, 2.46, 14.08], [-0.01, 4.93, 14.06], [-12.82, -2.47, 14.06], [-14.23, 4.93, 16.27], [-14.24, -1.64, 16.36], [-11.36, -3.27, 16.34], [-1.44, 2.41, 18.62], [-0.02, 4.93, 18.7], [-12.82, -2.52, 18.63], [-2.85, 4.94, 7.43], [-2.85, 8.22, 7.19], [-14.24, 1.65, 7.19], [-4.27, 7.4, 9.5], [-2.85, -0.0, 9.5], [-1.42, 7.4, 9.5], [-2.85, 4.93, 11.78], [-2.85, 8.22, 11.78], [-0.0, 6.58, 11.78], [-4.27, 7.42, 14.05], [-2.85, -0.0, 14.05], [-1.43, 7.41, 14.08], [-2.78, 4.94, 16.3], [-2.89, 8.28, 16.36], [-14.24, 1.64, 16.36], [-4.36, 7.42, 18.62], [-2.93, 0.0, 18.81], [-1.44, 7.46, 18.63], [-5.27, 0.0, 33.13], [-3.55, 2.47, 31.49], [-7.07, 2.47, 32.06], [-1.8, -0.0, 29.95], [-5.54, -0.0, 30.0], [-7.13, 2.46, 28.21], [-3.55, 2.47, 28.18], [-5.36, -0.0, 26.52], [-1.8, -0.0, 26.52], [-3.59, 2.45, 24.78], [-7.12, 2.46, 24.81], [-1.69, 0.0, 23.06], [-5.42, -0.0, 23.15], [-7.08, 2.41, 21.48], [-3.54, 2.02, 21.29], [-14.18, 4.94, 19.82], [-12.39, 4.94, 33.13], [-10.67, -2.46, 31.49], [-14.19, -2.47, 32.06], [-8.92, 4.93, 29.95], [-12.66, 4.93, 30.0], [-0.01, 2.46, 28.21], [-10.67, -2.47, 28.18], [-12.48, 4.93, 26.52], [-8.92, 4.93, 26.52], [-10.64, -2.47, 24.8], [-14.24, -2.44, 24.88], [-8.84, 4.93, 23.12], [-12.58, 4.93, 23.09], [-0.05, 2.78, 21.58], [-10.76, -2.72, 21.4], [-8.56, 4.94, 19.81], [-5.27, 4.94, 33.13], [-3.55, 7.4, 31.49], [-7.07, 7.4, 32.06], [-1.8, 4.93, 29.95], [-5.54, 4.93, 30.0], [-7.13, -2.47, 28.21], [-3.55, 7.4, 28.18], [-5.36, 4.93, 26.52], [-1.8, 4.93, 26.52], [-3.6, 7.41, 24.78], [-7.12, -2.45, 24.81], [-2.03, 4.94, 23.11], [-5.3, 4.93, 22.94], [-7.07, -2.42, 21.47], [-3.53, 7.86, 21.29], [-2.7, 4.94, 19.89], [-12.39, 0.0, 33.13], [-10.67, 2.47, 31.49], [-14.19, 2.47, 32.06], [-8.92, -0.0, 29.95], [-12.66, -0.0, 30.0], [-0.01, 7.4, 28.21], [-10.67, 2.47, 28.18], [-12.48, -0.0, 26.52], [-8.92, -0.0, 26.52], [-10.65, 2.46, 24.81], [-0.0, 7.38, 24.88], [-9.04, -0.01, 22.78], [-12.31, 0.0, 23.15], [-0.05, 7.1, 21.58], [-10.76, 2.73, 21.4], [-11.56, 0.01, 19.82]], "relaxed_positions_A": [[-11.39, 0.0, 7.43], [-11.4, 3.29, 7.19], [-8.55, 1.65, 7.19], [-12.82, 2.47, 9.5], [-11.4, 4.93, 9.5], [-9.97, 2.47, 9.5], [-11.39, 0.0, 11.78], [-11.39, 3.29, 11.78], [-8.55, 1.64, 11.78], [-12.83, 2.47, 14.07], [-11.4, 4.93, 14.06], [-9.97, 2.47, 14.05], [-11.46, -0.01, 16.33], [-11.36, 3.28, 16.34], [-8.64, 1.55, 16.34], [-12.83, 2.52, 18.61], [-11.35, 4.94, 18.65], [-9.95, 2.43, 18.64], [-5.7, 0.0, 7.43], [-5.7, 3.29, 7.19], [-2.85, 1.65, 7.19], [-7.12, 2.47, 9.5], [-5.7, 4.93, 9.5], [-4.27, 2.47, 9.5], [-5.7, 0.0, 11.78], [-5.7, 3.29, 11.78], [-2.85, 1.64, 11.78], [-7.12, 2.46, 14.11], [-5.69, 4.93, 14.04], [-4.28, 2.45, 14.06], [-5.75, 0.0, 16.66], [-5.62, 3.37, 16.34], [-2.9, 1.6, 16.37], [-7.15, 2.48, 18.46], [-5.69, 4.94, 18.79], [-4.39, 2.43, 18.64], [-8.54, 4.94, 7.43], [-8.55, -1.64, 7.19], [-5.7, 6.59, 7.19], [-9.97, -2.47, 9.5], [-8.55, -0.0, 9.5], [-7.12, -2.47, 9.5], [-8.55, 4.93, 11.78], [-8.55, -1.64, 11.78], [-5.7, 6.58, 11.78], [-9.97, -2.47, 14.05], [-8.55, -0.0, 14.04], [-7.12, -2.46, 14.11], [-8.53, 4.94, 16.32], [-8.64, -1.55, 16.34], [-5.62, 6.5, 16.34], [-9.94, -2.44, 18.64], [-8.49, -0.0, 18.83], [-7.14, 7.4, 18.46], [-14.24, -4.93, 7.43], [-0.0, 3.29, 7.19], [-11.39, -3.28, 7.19], [-1.42, 2.47, 9.5], [-0.0, 4.93, 9.5], [-12.82, -2.47, 9.5], [0.0, 0.0, 11.78], [0.0, 3.29, 11.78], [-11.39, -3.29, 11.78], [-1.44, 2.46, 14.08], [-0.01, 4.93, 14.07], [-12.83, -2.48, 14.07], [-14.25, 4.93, 16.32], [-14.28, -1.64, 16.36], [-11.36, -3.28, 16.34], [-1.47, 2.41, 18.64], [-0.04, 4.94, 18.71], [-12.83, -2.51, 18.6], [-2.85, 4.94, 7.43], [-2.85, 8.22, 7.19], [-14.24, 1.65, 7.19], [-4.27, 7.4, 9.5], [-2.85, -0.0, 9.5], [-1.42, 7.4, 9.5], [-2.85, 4.93, 11.78], [-2.85, 8.22, 11.78], [0.0, 6.58, 11.78], [-4.28, 7.41, 14.06], [-2.86, 0.0, 14.06], [-1.43, 7.42, 14.08], [-2.83, 4.94, 16.38], [-2.9, 8.27, 16.37], [-14.27, 1.64, 16.36], [-4.37, 7.43, 18.64], [-2.93, 0.0, 18.79], [-1.46, 7.46, 18.64], [-5.23, 0.01, 33.19], [-3.51, 2.47, 31.56], [-7.03, 2.47, 32.12], [-1.76, 0.0, 30.01], [-5.5, 0.0, 30.06], [-7.09, 2.47, 28.28], [-3.51, 2.47, 28.25], [-5.32, 0.01, 26.59], [-1.76, 0.01, 26.59], [-3.52, 2.48, 24.88], [-7.08, 2.45, 24.89], [-1.76, 0.01, 23.1], [-5.31, 0.0, 23.21], [-7.03, 2.43, 21.54], [-3.5, 2.11, 21.32], [-14.18, 4.94, 19.78], [-12.35, 4.94, 33.19], [-10.63, -2.46, 31.56], [-14.15, -2.46, 32.12], [-8.88, 4.94, 30.01], [-12.62, 4.94, 30.06], [0.03, 2.47, 28.28], [-10.63, -2.46, 28.25], [-12.44, 4.94, 26.59], [-8.88, 4.94, 26.59], [-10.61, -2.44, 24.89], [-14.19, -2.44, 24.94], [-8.87, 4.94, 23.17], [-12.51, 4.94, 23.17], [-0.02, 2.69, 21.64], [-10.71, -2.69, 21.44], [-8.62, 4.92, 19.83], [-5.23, 4.94, 33.19], [-3.51, 7.41, 31.56], [-7.03, 7.4, 32.12], [-1.76, 4.94, 30.01], [-5.5, 4.94, 30.06], [-7.09, -2.46, 28.28], [-3.51, 7.41, 28.25], [-5.32, 4.94, 26.59], [-1.76, 4.94, 26.59], [-3.52, 7.39, 24.88], [-7.07, -2.44, 24.89], [-1.95, 4.93, 23.12], [-5.24, 4.94, 23.05], [-7.04, -2.43, 21.54], [-3.5, 7.76, 21.33], [-2.7, 4.93, 19.93], [-12.35, 0.01, 33.19], [-10.63, 2.47, 31.56], [-14.15, 2.47, 32.12], [-8.88, 0.0, 30.01], [-12.62, 0.0, 30.06], [0.03, 7.4, 28.28], [-10.63, 2.47, 28.25], [-12.44, 0.01, 26.59], [-8.88, 0.01, 26.59], [-10.61, 2.45, 24.89], [0.06, 7.38, 24.94], [-9.0, 0.0, 22.84], [-12.29, 0.01, 23.15], [-0.03, 7.19, 21.64], [-10.73, 2.69, 21.43], [-11.57, 0.0, 19.85]], "largest_force_eV_per_A": 0.059}, "notes_on_the_results": {"warnings": ["The interface has rearranged, moving an atom of Pb in LaPb₃ by 2.7 Å. The work includes that, and another search could end elsewhere."]}, "run_times": ["structure search with the learned potential PET-MAD and D3 (154 atoms): 199 s on 16 vCPUs (AMD EPYC).", "r²SCAN+rVV10 relaxation of a slab in our DFT code, 7 runs (64 to 154 atoms): 65 to 572 s each on 16 vCPUs (AMD EPYC, Intel Xeon).", "r²SCAN+rVV10 single point of a slab in our DFT code, 7 runs (64 to 154 atoms): 73 to 527 s each on 16 vCPUs (AMD EPYC, Intel Xeon)."]}